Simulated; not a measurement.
{"formula": "Nb2PdSn", "space_group": "P2_1/m", "property": "Bader charges", "method": {"name": "r²SCAN, with Bader's analysis of the density", "program": "our DFT code", "known_error": "In our tests on over 100 crystals, our DFT code's and VASP's mean charges of an element differed by 0.01 e in the median, and by about 0.3 e at most, in perchlorates, where our DFT code's match a calculation with all the electrons."}, "notes": ["Sites are numbered by element in the order of the structure's list, and are given only where an element's atoms differ by 0.05 e or more.", "A Bader charge is not an oxidation state: in a salt it's usually smaller, and in an alloy it also counts how the atoms share the space.", "Our own script averages the atoms' charges, and gives any maximum of the density on a bond between two like atoms of a non-metal or metalloid to those atoms.", "Electrons between the atoms, as in an electride, count as an atom's unless the density has a maximum there.", "The values leave out spin–orbit coupling."], "structure": {"cell": {"a": 4.462, "b": 3.46, "c": 9.507, "beta": 96.56}, "sites": [["Nb", "2e", 0.0288, 0.25, 0.1186], ["Nb", "2e", 0.4699, 0.25, 0.8759], ["Pd", "2e", 0.5964, 0.25, 0.364], ["Sn", "2e", 0.9007, 0.25, 0.6323]], "relaxed_in": "r²SCAN", "starting_structure": "a calculated one from the Alexandria database"}, "values": {"mean_charges_e": {"Nb": 0.33, "Pd": -0.79, "Sn": 0.13}, "charges_of_unlike_sites_e": {"Nb1": 0.25, "Nb2": 0.4}, "mean_basin_volumes_Å3": {"Nb": 16.8, "Pd": 19.6, "Sn": 19.7}}, "ground_state": {"method": "r²SCAN", "program": "our DFT code", "energy_above_hull_meV_per_atom": 41, "magnetic_order": "none"}, "notes_on_the_results": {"notes": ["The remaining notes are on the crystal's structure and ground state.", "Another structure of this formula, one from Alexandria in space group Immm, lies 26 meV per atom below the crystal."]}, "run_times": {"this_property": ["Our DFT code, r²SCAN single point with Bader charges (8 atoms, 616 k-points): 18 s on 16 vCPUs (AMD EPYC)."]}}